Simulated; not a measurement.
{"formula": "TaMnRuGa", "space_group": "F-43m", "property": "altermagnetism and spin splitting", "method": {"name": "r²SCAN", "program": "dft", "known_error": "Its classing of a given order agreed with a second analysis for all 137 antiferromagnets in our tests, so it is as sure as the calculated order and structure."}, "notes": ["The values leave out spin–orbit coupling.", "The remaining notes are on the crystal's structure and ground state.", "r²SCAN can give a metal moments that are too large, or that the real one lacks, and can choose the wrong order."], "caution": "The crystal's structure or ground state is in some doubt; see the notes after the results.", "values": {"is_altermagnet": false, "largest_spin_moment_within_a_sphere_μB": 3.29}, "structure": {"cell": {"a": 6.16}, "sites": [["Ta", "4a", 0, 0, 0], ["Mn", "4c", 0.25, 0.25, 0.25], ["Ru", "4d", 0.75, 0.75, 0.75], ["Ga", "4b", 0.5, 0.5, 0.5]], "relaxed_in": "r²SCAN", "starting_structure": "a calculated one from the Open Quantum Materials Database"}, "ground_state": {"method": "r²SCAN", "program": "dft", "energy_above_hull_meV_per_atom": 110, "magnetic_order": "antiferromagnetic"}, "notes_on_the_results": {"notes": ["In the calculated order, spins are opposed in 2/3 of the Mn–Mn pairs at 4.36 Å and in none at 6.16 Å. The real crystal's pattern can be another.", "It isn't an altermagnet, since a translation takes one spin's atoms to the other's, which makes the two spins' bands the same at every k-point. None of the orders that were searched is one.", "The remaining notes are on the crystal's structure and ground state.", "In its magnetic order, a distortion strains the crystal by up to 2.0%, which is averaged out in the structure that is given."]}}